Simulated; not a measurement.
{"series": "Ions by the loss of X from In(OtBu)X2, in the gas", "what_changes": "the ligand X", "about": "These values are gathered from the members' own records, and the series may have further members that aren't given here. A pair of members is compared in the methods that have both. The methods disagree on it if two put it in opposite orders, each by more than any stated margin, and it's otherwise too close to tell if one is within that margin. Signs are counted likewise. A percentage is null where the mean size is within the margin. Agreement between methods doesn't show that they're right.", "quantities": [{"quantity": "the threshold at 0 K of dissociative attachment, with the electron on what is lost, in eV", "methods_and_checks": ["A threshold is the least energy that an electron has to bring for the parts at rest, with no barrier or resonance calculated, and a negative one means that the step gives out energy. Single points in PySCF, in a triple-zeta basis with diffuse functions (quadruple zeta for CCSD(T)), on ωB97X-D3(BJ) structures, with a shared spin–orbit shift and, unless the value is vertical, zero-point energy. A member may never have been made. Each ion has the lowest form that any start reached. Other isomers weren't searched for, and may lie lower. Thresholds of attachment aren't checked against measurements."], "members": [{"member": "e⁻ + InMe2(OtBu) → InMe(OtBu) + CH3⁻ (X = Me)", "ωB97M-V": 2.62, "PBE0-D3(BJ)": 2.58, "r²SCAN-D4": 2.43, "B2GP-PLYP-D3(BJ)": 2.59}, {"member": "e⁻ + InCl2(OtBu) → InCl(OtBu) + Cl⁻ (X = Cl)", "ωB97M-V": 0.18, "PBE0-D3(BJ)": 0.13, "r²SCAN-D4": 0.06, "B2GP-PLYP-D3(BJ)": 0.16}], "agreement": {"margin": 0.05, "all methods": {"on_each_member's_sign": {"agree": 2, "disagree": 0}, "on_each_pair's_order": {"agree": 1, "disagree": 0}}, "PBE0-D3(BJ) against ωB97M-V": {"on_each_member's_sign": {"agree": 2, "disagree": 0}, "on_each_pair's_order": {"agree": 1, "disagree": 0}, "mean_difference": -0.045, "mean_absolute_difference_as_percent_of_the_mean_size": 3.2, "mean_absolute_difference_in_changes_between_members_as_percent_of_their_mean_size": 0.4}, "r²SCAN-D4 against ωB97M-V": {"on_each_member's_sign": {"agree": 2, "disagree": 0}, "on_each_pair's_order": {"agree": 1, "disagree": 0}, "mean_difference": -0.155, "mean_absolute_difference_as_percent_of_the_mean_size": 11.1, "mean_absolute_difference_in_changes_between_members_as_percent_of_their_mean_size": 2.9}, "B2GP-PLYP-D3(BJ) against ωB97M-V": {"on_each_member's_sign": {"agree": 2, "disagree": 0}, "on_each_pair's_order": {"agree": 1, "disagree": 0}, "mean_difference": -0.025, "mean_absolute_difference_as_percent_of_the_mean_size": 1.8, "mean_absolute_difference_in_changes_between_members_as_percent_of_their_mean_size": 0.4}}}, {"quantity": "the threshold at 0 K of dissociative ionisation, in eV", "methods_and_checks": ["A threshold is the least energy that an electron has to bring for the parts at rest, with no barrier or resonance calculated, and a negative one means that the step gives out energy. Single points in PySCF, in a triple-zeta basis with diffuse functions (quadruple zeta for CCSD(T)), on ωB97X-D3(BJ) structures, with a shared spin–orbit shift and, unless the value is vertical, zero-point energy. A member may never have been made. Each ion has the lowest form that any start reached. Other isomers weren't searched for, and may lie lower. The check that follows covers only the members that are marked as within it. On 16 measured thresholds of dissociative ionisation (of halomethanes, three hydrides and three carbonyls), ωB97M-V is off by a mean of 0.25 eV (2.1%), which passes the limit of 3% that was set beforehand, as do its trends."], "members": [{"member": "e⁻ + InMe2(OtBu) → InMe(OtBu)⁺ + CH3 + 2 e⁻ (X = Me)", "ωB97M-V": 8.97, "PBE0-D3(BJ)": 8.8, "r²SCAN-D4": 8.67, "B2GP-PLYP-D3(BJ)": 8.81}, {"member": "e⁻ + InCl2(OtBu) → InCl(OtBu)⁺ + Cl + 2 e⁻ (X = Cl)", "note": "In ωB97M-V the form found of InCl(OtBu)⁺ lies 0.41 eV above InCl and OtBu⁺ (rearranged), so it's at best metastable, and a loose complex of those would be lower.", "ωB97M-V": 11.16, "PBE0-D3(BJ)": 11.04, "r²SCAN-D4": 11.08, "B2GP-PLYP-D3(BJ)": 11.05}], "agreement": {"margin": 0.05, "all methods": {"on_each_member's_sign": {"agree": 2, "disagree": 0}, "on_each_pair's_order": {"agree": 1, "disagree": 0}}, "PBE0-D3(BJ) against ωB97M-V": {"on_each_member's_sign": {"agree": 2, "disagree": 0}, "on_each_pair's_order": {"agree": 1, "disagree": 0}, "mean_difference": -0.145, "mean_absolute_difference_as_percent_of_the_mean_size": 1.4, "mean_absolute_difference_in_changes_between_members_as_percent_of_their_mean_size": 2.3}, "r²SCAN-D4 against ωB97M-V": {"on_each_member's_sign": {"agree": 2, "disagree": 0}, "on_each_pair's_order": {"agree": 1, "disagree": 0}, "mean_difference": -0.19, "mean_absolute_difference_as_percent_of_the_mean_size": 1.9, "mean_absolute_difference_in_changes_between_members_as_percent_of_their_mean_size": 10.0}, "B2GP-PLYP-D3(BJ) against ωB97M-V": {"on_each_member's_sign": {"agree": 2, "disagree": 0}, "on_each_pair's_order": {"agree": 1, "disagree": 0}, "mean_difference": -0.135, "mean_absolute_difference_as_percent_of_the_mean_size": 1.3, "mean_absolute_difference_in_changes_between_members_as_percent_of_their_mean_size": 2.3}}}, {"quantity": "the threshold at 0 K of dissociative attachment, with the electron on what remains, in eV", "methods_and_checks": ["A threshold is the least energy that an electron has to bring for the parts at rest, with no barrier or resonance calculated, and a negative one means that the step gives out energy. Single points in PySCF, in a triple-zeta basis with diffuse functions (quadruple zeta for CCSD(T)), on ωB97X-D3(BJ) structures, with a shared spin–orbit shift and, unless the value is vertical, zero-point energy. A member may never have been made. Each ion has the lowest form that any start reached. Other isomers weren't searched for, and may lie lower. Thresholds of attachment aren't checked against measurements."], "members": [{"member": "e⁻ + InMe2(OtBu) → InMe(OtBu)⁻ + CH3 (X = Me)", "ωB97M-V": 0.9, "PBE0-D3(BJ)": 0.85, "r²SCAN-D4": 0.65, "B2GP-PLYP-D3(BJ)": 0.8}, {"member": "e⁻ + InCl2(OtBu) → InCl(OtBu)⁻ + Cl (X = Cl)", "ωB97M-V": 0.78, "PBE0-D3(BJ)": 0.79, "r²SCAN-D4": 0.82, "B2GP-PLYP-D3(BJ)": 0.69}], "agreement": {"margin": 0.05, "all methods": {"on_each_member's_sign": {"agree": 2, "disagree": 0}, "on_each_pair's_order": {"agree": 0, "disagree": 1}}, "PBE0-D3(BJ) against ωB97M-V": {"on_each_member's_sign": {"agree": 2, "disagree": 0}, "on_each_pair's_order": {"agree": 1, "disagree": 0}, "mean_difference": -0.02, "mean_absolute_difference_as_percent_of_the_mean_size": 3.6, "mean_absolute_difference_in_changes_between_members_as_percent_of_their_mean_size": 50.0}, "r²SCAN-D4 against ωB97M-V": {"on_each_member's_sign": {"agree": 2, "disagree": 0}, "on_each_pair's_order": {"agree": 0, "disagree": 1}, "mean_difference": -0.105, "mean_absolute_difference_as_percent_of_the_mean_size": 17.3, "mean_absolute_difference_in_changes_between_members_as_percent_of_their_mean_size": 241.7}, "B2GP-PLYP-D3(BJ) against ωB97M-V": {"on_each_member's_sign": {"agree": 2, "disagree": 0}, "on_each_pair's_order": {"agree": 1, "disagree": 0}, "mean_difference": -0.095, "mean_absolute_difference_as_percent_of_the_mean_size": 11.3, "mean_absolute_difference_in_changes_between_members_as_percent_of_their_mean_size": 8.3}}}]}